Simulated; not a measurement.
{"formula": "BeGeAs2", "space_group": "I-42d", "property": "point defect", "of": {"defect": "C on As's site"}, "method": {"name": "r²SCAN supercell at one k-point, searched from several starting structures in PBEsol, corrected for its size, and set against HSE06's band edges", "program": "VASP 6.6.1, with our DFT code for the band edges and the permittivity, and pydefect 0.10.1 for the correction", "known_error": "Twenty-four acceptors' levels were 0.26 eV from measured ones on average, and mostly too deep; formation energies were 0.5 eV off for Schottky and Frenkel pairs, nearly all in halides, and a like calculation of neutral oxygen vacancies was 0.8 eV off."}, "notes": ["Charges from +1 to −1 were calculated, in a supercell of 48 atoms whose images lie 10.1 Å apart. There, at one mean-value k-point, away from Γ, VASP relaxed six defect structures with PBEsol, and then, with r²SCAN, the best at each charge that the defect held. A relaxation stops, often at its first step in the second functional, once it is predicted to gain under 4 meV more in the first or 8 meV in the second, and that gain is counted. One that runs out of steps may have up to 50 meV left. The size correction (after Kumagai and Oba) uses a static permittivity of 12.1 to 12.3 by axis.", "Only the nearest neighbours are listed, so longer bonds may be left out."], "structure": {"cell": {"a": 5.4, "c": 10.849}, "sites": [["Be", "4a", 0, 0, 0], ["Ge", "4b", 0, 0, 0.5], ["As", "8d", 0.2217, 0.25, 0.125]], "relaxed_in": "r²SCAN", "starting_structure": "a calculated one from the Materials Project"}, "values": {"host_band_gap_eV": 1.3, "stable_charges": [0, -1], "transition_levels": [{"charges": "0/-1", "above_valence_band_eV": 0.04, "below_conduction_band_eV": 1.26, "kind": "shallow acceptor"}], "formation_energy_with_fermi_level_at_valence_band_top_eV": {"0": 2.51, "-1": 2.55}, "formation_energy_with_fermi_level_in_mid_gap_eV": 1.9, "growth_for_these_energies": {"favours_the_defect": "most", "chemical_potentials_from_elements_at_0_K_eV": {"C": 0.0, "As": -0.27}, "in_equilibrium_with": ["elemental C", "elemental Ge", "solid Be₂C from the Materials Project"]}}, "ground_state": {"method": "r²SCAN", "program": "our DFT code", "energy_above_hull_meV_per_atom": 0, "magnetic_order": "none"}, "notes_on_the_results": {"notes": ["Aligned by the mean electrostatic potential, HSE06's valence-band top lies 0.19 eV below r²SCAN's, and its conduction-band bottom 0.18 eV above r²SCAN's, whose gap is 0.92 eV with the supercell's settings. Unless it is said below, a deep level stays put while those edges move, so its depth changes by that edge's shift.", "The level (0/−1) is shallow: no deeper state of its hole was found by a search that began in PBEsol, and a hydrogen-like model with a calculated band mass of 0.39 free-electron masses binds it by roughly 0.035 eV.", "At a charge of −1, it has 2 Be at 1.85 Å and 2 Ge at 2.01 Å, where As had 2 Be at 2.26 Å and 2 Ge at 2.43 Å.", "The remaining notes are on the crystal's structure and ground state.", "At its size, the gap in r²SCAN is typically 20 to 40% too narrow, by our tests, and can be under half the real one."]}, "run_times": {"this_property": ["Our DFT code, r²SCAN single point (8 atoms, 75 k-points): 8 s on 4 vCPUs (AMD EPYC).", "Our DFT code, HSE06 single point with band energies (8 atoms, 5×5×5 k-mesh, bands at 4 k-points): 63 s on 16 vCPUs (AMD EPYC).", "Our DFT code, r²SCAN single point with band energies (8 atoms, 147 k-points, bands at 4 k-points): 8 s on 4 vCPUs (AMD EPYC).", "Our DFT code, r²SCAN DFPT Γ-point phonons, permittivity and Born charges with their ground state (8 atoms, 147 k-points, 8×8×8 k-mesh for the density and further k-points of its own for the field's response): 3.5 min on 4 vCPUs (Intel Xeon 6975P-C).", "pydefect, finite-size charge corrections, 5 runs: 2 s each on 4 vCPUs (Intel Xeon), summing to 10 s.", "Its runs, timed or not, include those on the perfect crystal, and any on an element, but not those behind its hull of competing phases."]}}